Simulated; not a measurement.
{"material": "amorphous Si₅₂N₂₅C₂₃ at 2.590 g/cm³", "nominal_atomic_percent": {"C": 23.0, "N": 25.0, "Si": 52.0}, "how_its_cells_were_made": "Learned potentials (NEPs) cooled 6 melts of about 100 atoms (starting temperature 3800 to 4300 K) at 8.7 to 140 K/ps, at the stated density. Of several coolings of each, the amorphous one of lowest energy was annealed by the learned potential PET-MAD. The amorphous ones were 1 from NEP89 and 5 from the NEP fitted to PBEsol. VASP, in r²SCAN+rVV10 without spin, then relaxed each glass's atoms at 0 K. Springs hindered gas molecules from forming while it was hot. The density is an input. So fast a quench leaves far more dangling bonds than a real film has, and the composition may really crystallise or unmix.", "cell": "Number 2 of 6. One cell's values scatter about the glass's.", "atoms_in_the_cell": {"C": 24, "N": 26, "Si": 54}, "structure": {"method": "A learned potential's quench, last relaxed in r²SCAN+rVV10 by our DFT code.", "cubic_cell_side_angstrom": 11.162, "positions_angstrom": {"C": [[5.16, 5.46, 11.1], [2.11, 9.38, 10.07], [2.33, 0.36, 1.32], [6.4, 0.12, 8.93], [2.98, 8.94, 5.98], [3.48, 0.18, 7.55], [5.66, 4.78, 7.94], [4.89, 6.55, 5.37], [9.99, 9.58, 9.41], [8.81, 6.35, 9.06], [6.04, 0.21, 5.61], [10.15, 6.31, 5.41], [7.74, 2.4, 7.71], [5.72, 8.7, 10.87], [2.06, 3.89, 3.03], [1.55, 2.51, 10.48], [7.97, 4.79, 3.39], [3.98, 1.25, 3.33], [8.99, 10.76, 6.65], [1.98, 5.64, 0.48], [0.91, 6.86, 3.09], [0.01, 9.21, 4.82], [9.11, 7.82, 2.92], [4.67, 3.38, 5.05]], "N": [[10.44, 1.34, 8.74], [5.47, 8.95, 7.59], [11.1, 0.05, 0.25], [6.87, 1.81, 3.57], [8.8, 10.71, 3.75], [3.76, 6.97, 9.08], [6.22, 6.99, 2.38], [0.59, 8.93, 1.64], [10.37, 6.5, 0.51], [7.81, 6.21, 0.72], [8.61, 1.22, 10.82], [8.32, 9.94, 0.82], [0.58, 8.09, 7.57], [0.47, 5.2, 9.61], [6.35, 2.84, 10.23], [10.82, 2.44, 1.65], [10.82, 4.26, 4.08], [3.67, 6.26, 2.47], [0.86, 10.68, 7.36], [4.18, 2.69, 0.64], [6.66, 9.95, 2.72], [3.28, 4.12, 9.46], [1.68, 6.21, 5.81], [9.88, 3.85, 7.93], [5.77, 0.46, 0.65], [9.2, 3.79, 10.65]], "Si": [[6.14, 3.02, 8.47], [2.14, 10.78, 8.81], [7.38, 3.22, 2.49], [1.84, 1.07, 6.81], [0.76, 1.12, 4.58], [1.25, 8.83, 3.32], [4.99, 6.57, 3.44], [0.44, 3.03, 3.17], [5.09, 4.77, 6.1], [3.65, 6.37, 0.65], [0.83, 1.48, 0.72], [8.43, 8.87, 6.43], [4.69, 1.17, 8.59], [10.43, 5.36, 8.41], [1.16, 9.23, 6.36], [7.33, 0.6, 7.13], [3.42, 3.04, 3.74], [7.88, 6.36, 2.49], [9.49, 10.75, 10.93], [10.05, 10.8, 4.96], [3.13, 7.19, 5.84], [5.66, 3.68, 0.51], [4.45, 10.04, 6.59], [6.81, 1.16, 10.51], [6.37, 9.35, 9.11], [9.73, 7.95, 4.75], [2.42, 0.05, 3.2], [5.4, 1.7, 4.59], [10.7, 7.47, 1.91], [9.16, 2.64, 0.84], [1.76, 4.34, 10.31], [0.49, 5.75, 4.48], [10.26, 10.9, 8.04], [0.63, 6.52, 10.7], [8.57, 3.84, 6.78], [3.45, 2.53, 10.2], [8.63, 8.32, 8.76], [6.47, 10.05, 0.97], [9.24, 2.65, 9.08], [7.37, 5.78, 7.73], [0.52, 8.47, 9.32], [4.43, 5.44, 9.31], [7.11, 0.07, 3.88], [8.38, 9.51, 2.52], [3.75, 8.15, 10.33], [0.99, 1.63, 8.97], [9.03, 5.63, 10.84], [6.24, 6.89, 0.51], [0.23, 6.57, 6.82], [6.32, 7.72, 6.63], [1.28, 10.12, 0.53], [4.21, 1.14, 1.41], [2.05, 5.58, 2.34], [9.25, 4.72, 4.71]]}}, "density": {"method": "It's an input.", "g_per_cm3": 2.59}, "pressure": {"method": "The static pressure at that density, in r²SCAN+rVV10 by our DFT code.", "known_error": "It was within 1.5 GPa of VASP's in 19 films. It depends on the quench, and isn't a prediction of a deposited film's stress.", "gpa": -9.8}, "thermal_conductivity": {"method": "Calculated by the harmonic theory of Allen and Feldman, in r²SCAN+rVV10 without spin, by our plane-wave PAW DFT code. That relaxed the cell's atoms again at its volume, to 0.003 eV/Å, and found its force constants by perturbation theory, at 500 eV and the k-point (¼, ¼, ¼). They were interpolated to 4×4×4 wavevectors, with the long-ranged forces of the Born charges. A mode's diffusivity sums its couplings to the others by the heat flux, and we gave that sum's delta function a Gaussian's standard deviation of 1.5 meV, which is four spacings of the lower half of the modes. The modes have Bose–Einstein statistics, and the structure is frozen at every temperature. Anharmonicity, the long free paths of sound waves, any electrons' heat and a film's interfaces are left out.", "known_error": "It failed its check, and can read far too low. For 17 films of silicon nitride, silicon and carbon at room temperature, it gave a median 0.7 of the measured value, and 0.4 to 1.0 for eight in ten. It told them apart no better than one constant does. Hydrogenated silicon came out at a third of the measured value, and a bulk diamond-like carbon at under a tenth. Three carbon films read 0.8 to 1.5 at room temperature, and 0.4 to 0.9 at 100 K.", "cautions": ["Some of these results are doubtful; see the notes after them."], "at_300_k_w_per_m_k": 1.14, "along_x_y_and_z_at_300_k_w_per_m_k": [1.16, 1.18, 1.09], "by_temperature_w_per_m_k": {"100 K": 0.481, "150 K": 0.74, "200 K": 0.924, "250 K": 1.05, "300 K": 1.14, "400 K": 1.26, "500 K": 1.32, "600 K": 1.36}, "notes_on_the_results": {"cautions": ["In this cell, halving or doubling the Gaussian changes the value at 100 K by 21%."]}}, "dielectric_response": {"method": "Perturbation theory in r²SCAN+rVV10 by our DFT code, on a shifted 2×2×2 mesh, with the ions' part from the harmonic modes at Γ. One soft mode can dominate that part in a cell.", "known_error": "These weren't checked against measurements, and defect levels in a quenched cell's gap can inflate them. In 16 cells the electronic constant was a median 7% above that of a method in VASP, and the static one 11%.", "electronic_dielectric_constant": 6.92, "static_dielectric_constant": 11.3, "mean_born_charges_e": {"C": -2.57, "N": -2.89, "Si": 2.53}}, "run_times": ["r²SCAN+rVV10 relaxation, perturbation theory with a field and Allen–Feldman sums in our DFT code (104 atoms): 651 s on 16 vCPUs (AMD EPYC)."]}